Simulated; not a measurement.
{"formula": "Bi4GeTe7", "space_group": "P-3m1", "property": "vacancy", "of": {"defect": "Bi vacancy", "site": ["Bi", "2d", "1/3", "2/3", 0.1523], "ends_as": "Ge on Bi's site, 4.5 Å from a vacancy of Ge", "charge": 0}, "method": {"name": "r²SCAN+rVV10 supercell, relaxed in a fixed cell", "program": "dft", "known_error": "In 25 pure metals the vacancy's energy was 0.3 eV from the measured one on average and up to 1.1 eV off, and five vacancies other than O's in compounds with a gap were 0.2 to 1.1 eV too low; no alloy or metallic compound was checked, and of magnetic compounds only two oxides, whose O vacancies were 0.3 and 0.9 eV too high."}, "notes": ["It is in a supercell of 84 atoms that repeats every 11.5 Å.", "In the compound the chemical potential of Bi is at most its element's, and wherever it is lower, the vacancy costs less by as much.", "This functional tends to spread holes that may really be localised, with a distortion and a deep level, and no starting structure was made to localise a single one.", "Only the neutral defect was calculated, though in a crystal with a gap a charged one may cost less.", "An element's sites are numbered in the order in which the structure lists them.", "The values leave out spin–orbit coupling.", "The remaining notes are on the crystal's structure and ground state.", "Without spin–orbit coupling, the gap in r²SCAN+rVV10 of a compound of Pb, Bi or Po can be far wider than the real one, as it is in PbTe and Bi₂Te₃.", "With spin–orbit coupling a gap in r²SCAN+rVV10 is usually too narrow, so it needn't be nearer the real one than the gap without."], "caution": "Some of these results are doubtful; see the notes after them.", "values": {"formation_energy_with_its_atom_put_in_its_element_eV": 1.42, "the_same_with_no_atom_moved_eV": 2.68, "element_as": "rhombohedral Bi (space group R-3m)", "change_of_net_moment_muB": null}, "structure": {"cell": {"a": 4.359, "c": 24.436}, "sites": [["Bi", "2d", "1/3", "2/3", 0.1523], ["Bi", "2d", "1/3", "2/3", 0.4159], ["Ge", "1a", 0, 0, 0], ["Te", "1b", 0, 0, 0.5], ["Te", "2c", 0, 0, 0.2231], ["Te", "2d", "1/3", "2/3", 0.6549], ["Te", "2d", "1/3", "2/3", 0.9329]], "relaxed_in": "r²SCAN+rVV10", "starting_structure": "a calculated one from the Materials Project"}, "ground_state": {"method": "r²SCAN+rVV10", "program": "dft", "energy_above_hull_meV_per_atom": 11, "magnetic_order": "none"}, "notes_on_the_results": {"notes": ["Of the sites that DFT relaxed, the cheapest is Bi1.", "Relaxing moves the nearest atoms: 6 Te by 0.01 to 0.24 Å inwards. One Ge atom moves into the empty site and leaves its own, so the defect is an antisite, 4.5 Å from a vacancy of Ge. The distances that shorten by 0.4 Å or more, to under 3.6 Å, are 2 Ge–Te from 6.98 to 2.72 Å, 1 Ge–Te from 5.45 to 2.74 Å and 1 Ge–Te from 5.29 to 3.40 Å.", "It has no moment in this cell, where both spins share an odd number of electrons equally, though a lone vacancy would have at least one unpaired. The crystal's gap in r²SCAN+rVV10 is 0.79 eV, and the vacancy leaves 3.0 holes in the valence band or near it. Electrons or holes crowd the band of so small a cell, and an estimate of that, 0.36 eV, has been taken off the energy. Even so, the vacancy's energy can lie 0.5 eV from a lone one's.", "A learned potential (PET-OMat) gave DFT its first guesses, and found no other low minimum by pushing the atoms around this vacancy. Six further starting structures for DFT had a new bond between two of the vacancy's anions. Those gave no clearly lower form. The potential also relaxed nearby atoms of other elements into the empty site. Only its lowest result was a further starting structure for DFT, with one Ge moved in from 4.5 Å away. That led to the lowest form. No run began with a new bond between the anions around the site that the Ge left, which might lower the form with the moved Ge. A form with the site still empty could persist behind a barrier, which wasn't calculated. Such a starting structure might lower another site too. Such a search can miss a still lower form. Also relaxed: Bi1 from its first guess, 0.67 eV higher (its largest move is Ge's 0.25 Å); Bi1 from a starting structure with bonded anions, 0.89 eV higher (its largest move is Te's 1.45 Å and its shortest new contact is Te–Te at 2.78 Å); Bi2 from its first guess, 0.96 eV higher (its largest move is Bi's 0.17 Å); Bi2 from a starting structure with bonded anions, 1.10 eV higher; Bi2 from a starting structure with bonded anions, 1.19 eV higher. Part of that comparison is only on the relaxation's coarser k-points."]}, "run_times": {"this_property": ["The learned potential PET-OMat, relaxations of a supercell with a vacancy (83 atoms, 2 defect positions): 54 s on 16 vCPUs (AMD EPYC).", "r²SCAN+rVV10 relaxation in a fixed cell, 12 runs (4 k-points): from 72 s (83 atoms, 8 steps) to 7.3 min (84 atoms, 6 steps) on 16 vCPUs, summing to 34 min.", "r²SCAN+rVV10 single point, 24 runs (83 atoms): from 49 s (4 k-points) to 3.9 min (24 k-points) on 16 vCPUs, summing to 52 min.", "r²SCAN+rVV10 single point, 2 runs (12 atoms): 15 s (28 k-points) and 51 s (168 k-points) on 4 vCPUs (AMD EPYC).", "Together these used 23 vCPU-hours.", "Its runs, timed or not, include those on the perfect crystal, but not any shared ones behind its element's energy.", "Besides those, the learned potential PET-OMat, relaxations with an atom of another element moved into the empty site: 19 min on 16 vCPUs (AMD EPYC), for 64 vacancies at once."]}}